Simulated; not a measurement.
{"formula": "BaGa2", "space_group": "Imma", "property": "electric field gradients and quadrupole couplings", "method": {"name": "r²SCAN", "program": "dft", "known_error": "In our tests on 74 crystals, 83 quadrupole couplings of various elements lay typically 10% from the measured ones, and within 25% four times in five, though small ones can be far off."}, "notes": ["The gradients are for atoms at rest. Vzz is the tensor's principal value of largest size. A coupling is the size of eQVzz/h, for the isotope's tabulated quadrupole moment Q (Stone, IAEA, INDC(NDS)-0833, 2021)."], "caution": "Some of these results are doubtful; see the notes after them.", "values": {"sites": {"Ba": {"Vzz_1e21_V_per_m2": 8.41, "asymmetry": 0.48, "isotope": "137Ba", "quadrupole_coupling_size_MHz": 48.0, "highest_NQR_line_MHz": 24.9}, "Ga": {"Vzz_1e21_V_per_m2": 1.41, "asymmetry": 0.69, "Vzz_axis": "along a", "isotope": "69Ga", "quadrupole_coupling_size_MHz": 5.83, "highest_NQR_line_MHz": 3.14}}}, "measured": ["Measured on BaGa2 (P6/mmm): quadrupole coupling 18.4 MHz (for Ga, for ⁶⁹Ga, by nuclear magnetic resonance, on a powder)."], "structure": {"cell": {"a": 4.907, "b": 8.164, "c": 7.739}, "sites": [["Ba", "4e", 0, 0.25, 0.0587], ["Ga", "8h", 0, 0.0775, 0.6581]], "relaxed_in": "r²SCAN", "starting_structure": "a calculated one from the Alexandria database"}, "ground_state": {"method": "r²SCAN", "program": "dft", "energy_above_hull_meV_per_atom": 36, "magnetic_order": "none"}, "notes_on_the_results": {"notes": ["By Löwdin's projections, Ga's p orbital along the axis of Vzz holds 0.67 electrons, and the two across it 0.70 each on average. These counts move charge from anions to cations, so they compare only between sites with like neighbours, and to about 0.03 electron. In our tests an imbalance of under 0.2 electron followed the gradient poorly.", "At Ba, a coarser mesh of k-points may change the gradient by up to a quarter, or by 0.04 × 10²¹ V/m² where it is small.", "The remaining notes are on the crystal's structure and ground state.", "The crystal lies 36 meV per atom above another structure of this formula, one from the Materials Project in space group P6/mmm."]}, "run_times": {"this_property": ["r²SCAN single point with electric field gradients (6 atoms, 2,592 k-points): 18 s on 16 vCPUs (AMD EPYC).", "r²SCAN single point with electric field gradients (6 atoms, 1,215 k-points): 23 s on 4 vCPUs (Intel Xeon).", "r²SCAN single point (6 atoms, 576 k-points): 19 s on 4 vCPUs (AMD EPYC).", "Together these used 7.6 vCPU-minutes."]}}